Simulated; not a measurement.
{"formula": "NaCdF4", "space_group": "P2_1/c", "property": "relaxed structure and formation energy", "method": {"name": "r²SCAN", "program": "dft", "known_error": "On oxides and halides in our tests, it missed measured formation enthalpies by 0.07 eV per atom and volumes by 1% on average. Its competing phases and elements may have used any of our builds. Put on one zero, their energies agreed within 0.13 meV per atom in nine of ten, but about one magnetic run in fifty ended in another state."}, "notes": ["The hull is built from a list of measured and predicted phases of these elements, in the same method. Most of those were relaxed by a learned potential and then loosely by DFT, which in a few left the potential's cell as it was.", "A label such as F1 counts that element's sites, in the structure's order.", "The formation energy is relative to bcc Na, hcp Cd and F₂ molecules.", "Our list of phases has no other structure of this formula, so none was compared.", "r²SCAN can choose the wrong magnetic order, or give one to a crystal that really has none."], "caution": "Some of these results are doubtful; see the notes after them.", "values": {"formation_energy_eV_per_atom": -2.178, "energy_above_hull_meV_per_atom": 61, "cohesive_energy_eV_per_atom": 3.12, "band_gap_eV": 0.63, "gap_is_direct": false, "least_direct_gap_eV": 0.7, "density_g_per_cm3": 3.98, "volume_Å3_per_atom": 14.72, "magnetic_order": "ferromagnetic", "kind_of_order_is_decided_in_this_method": true, "net_moment_μB_per_formula_unit": 1.0, "dimensions_of_bonding": 3, "is_polar": false, "nearest_neighbours_Å": {"Cd–F": 2.05, "Na–F": 2.27}, "neighbours": {"Na": "6 F (2 at 2.27, 2 at 2.30 and 2 at 2.31 Å) [NaF₆ octahedron, angles 74 to 106°]", "Cd": "6 F (2 at 2.05, 2 at 2.07 and 2 at 2.28 Å) [CdF₆ octahedron, uneven bonds, angles 79 to 101°]", "F1": "1 Cd at 2.05 Å and 2 Na at 2.27 and 2.30 Å", "F2": "2 Cd at 2.07 and 2.28 Å and 1 Na at 2.31 Å"}, "shortest_distances_of_other_pairs_Å": {"Na–Cd": 3.51}, "lowest_mixture_of_other_formulas": [{"formula": "CdF2", "space_group": "Fm-3m", "share_of_atoms": 0.5, "formation_energy_eV_per_atom": -2.495, "structure_is_from": "the Materials Project"}, {"formula": "NaF", "space_group": "Fm-3m", "share_of_atoms": 0.333, "formation_energy_eV_per_atom": -2.951, "structure_is_from": "the Materials Project"}, {"formula": "F2", "space_group": "C2/c", "share_of_atoms": 0.167, "formation_energy_eV_per_atom": -0.048, "structure_is_from": "the Materials Project"}], "energy_above_that_mixture_meV_per_atom": 61}, "structure": {"cell": {"a": 6.008, "b": 5.02, "c": 6.236, "beta": 110.14}, "sites": [["Na", "2a", 0, 0, 0], ["Cd", "2d", 0.5, 0, 0.5], ["F", "4e", 0.1699, 0.1672, 0.3631], ["F", "4e", 0.3642, 0.7048, 0.6528]], "relaxed_in": "r²SCAN", "before_relaxation": {"source": "a calculated one from the Alexandria database", "space_group": "P2_1/c", "cell": {"a": 6.128, "b": 5.159, "c": 6.329, "beta": 109.95}, "sites": [["Na", "2a", 0, 0, 0], ["Cd", "2d", 0.5, 0, 0.5], ["F", "4e", 0.1736, 0.1727, 0.3595], ["F", "4e", 0.3579, 0.7166, 0.6605]]}}, "notes_on_the_results": {"notes": ["DFT reaches this structure both by itself and after a learned potential has taken the relaxation's first steps. No distortion of lower symmetry was looked for, except any that an order of spins or orbitals brings, so the crystal may be unstable against one.", "Through its 6 F, Na shares edges with 2 Cd, and corners with 4 Na (Na–F–Na 122°) and 4 Cd. Through its 6 F, Cd shares edges with 2 Na, and corners with 4 Na and 4 Cd (Cd–F–Cd 134°).", "The band gap is indirect, from a point near k = (0, 0.15, 0) to a point near k = (0.4, 0.02, −0.34). Both edges of the gap belong to the minority spin. The least direct gap within one spin lies at a point near k = (0.3, 0.01, −0.27). Here k is in the reciprocal axes of the conventional cell.", "Where a spin is spread over several atoms, as here, the gap in r²SCAN was typically about half of HSE06's in our tests."]}, "run_times": {"relaxation_and_ground_state": ["The learned potential PET-MAD, first guess at the structure, which DFT may not use (12 atoms): 19 s on 4 vCPUs (AMD EPYC).", "r²SCAN single point, 6 runs (12 atoms): from 10 s (64 k-points, light settings) to 25 s (96 k-points, spin-polarised, light settings) on 4 vCPUs (Intel Xeon), summing to 1.8 min.", "r²SCAN single point, 14 runs (spin-polarised): from 7 s (24 atoms, 32 k-points, light settings) to 33 s (48 atoms, 24 k-points, light settings) on 16 vCPUs (Intel Xeon), summing to 3.3 min.", "r²SCAN relaxation, 2 runs (12 atoms, spin-polarised): 15 s (60 k-points, 6 steps) and 48 s (240 k-points, 15 steps) on 16 vCPUs (Intel Xeon).", "r²SCAN single point with band energies, 4 runs (12 atoms, 240 k-points, spin-polarised): from 10 s (bands at 17 k-points) to 18 s (bands at 223 k-points) on 16 vCPUs, summing to 51 s.", "Together these used 91 vCPU-minutes."]}}